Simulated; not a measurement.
{"formula": "Ba6SbB3S12", "space_group": "P2_1/c", "property": "the band gap in LAK, TASK, mTASK or HLE17, semilocal stand-ins for a hybrid", "method": {"name": "a meta-GGA made for gaps, starting from the crystal as relaxed in r²SCAN+rVV10", "program": "VASP 6.6.1", "settings": {"functional": "HLE17"}, "run_in": "HLE17", "in_general": "Each meta-GGA is self-consistent on the ground state's structure and magnetic order, without spin–orbit coupling. Against measured gaps, our mean signed errors for s–p semiconductors and for insulators over 4.5 eV were: TASK +0.1 and −0.5 eV, mTASK +0.4 and +0.5, LAK −0.2 and −2.4, HLE17 −0.3 and −1.7, and r²SCAN −0.6 and −2.5. All were low for oxides with empty d shells, and TASK averaged −0.7 in oxides and fluorides. VASP gives the levels, and our own scripts find the band edges. Any check in GPAW calls Libxc through a wrapper of our own for LAK and HLE17, and makes some of its PAW files afresh.", "caveats": ["HLE17's authors scaled its exchange and correlation empirically, partly to match semiconductors' measured band gaps, and this crystal may have been among those used."]}, "structure": {"cell": {"a": 12.895, "b": 21.103, "c": 8.396, "beta": 101.65}, "sites": [["Ba", "4e", 0.0121, 0.1588, 0.3728], ["Ba", "4e", 0.1091, 0.6316, 0.658], ["Ba", "4e", 0.2642, 0.0825, 0.0585], ["Ba", "4e", 0.2694, 0.0129, 0.5495], ["Ba", "4e", 0.3678, 0.6376, 0.4047], ["Ba", "4e", 0.485, 0.6669, 0.9702], ["Sb", "4e", 0.2607, 0.248, 0.2368], ["B", "4e", 0.0568, 0.0056, 0.7688], ["B", "4e", 0.2357, 0.7201, 0.0274], ["B", "4e", 0.471, 0.5315, 0.7335], ["S", "4e", 0.0784, 0.0194, 0.2382], ["S", "4e", 0.0922, 0.0849, 0.71], ["S", "4e", 0.1119, 0.2046, 0.0369], ["S", "4e", 0.1317, 0.7384, 0.3929], ["S", "4e", 0.1654, 0.5483, 0.3458], ["S", "4e", 0.2301, 0.6343, 0.0315], ["S", "4e", 0.2636, 0.1536, 0.4172], ["S", "4e", 0.3359, 0.5566, 0.7295], ["S", "4e", 0.3447, 0.7397, 0.6598], ["S", "4e", 0.4096, 0.2062, 0.1272], ["S", "4e", 0.4344, 0.4113, 0.315], ["S", "4e", 0.4939, 0.5493, 0.2042]], "relaxed_in": "r²SCAN+rVV10", "starting_structure": "a measured one from the Crystallography Open Database"}, "values": {"band_gap_in_HLE17_in_eV": 3.17, "excess_of_the_least_direct_gap_over_the_band_gap_in_HLE17_in_eV": 0.01}, "notes_on_the_results": {"notes": ["Band gap in HLE17, by VASP, on the structure that r²SCAN+rVV10 gave: 3.17 eV, indirect, from a point near k = (0.22, 0, −0.33) to the zone-boundary point k = (0.5, 0, 0). The least direct gap is 3.19 eV, at the zone-boundary point k = (0.5, 0, 0). Here k is in the reciprocal axes of the conventional cell.", "Band gap in r²SCAN+rVV10 itself, by our DFT code in the ground state: 2.81 eV, direct, at a point near k = (0.15, 0, −0.16)."]}, "run_times": {"this_calculation": ["VASP, HLE17 ground state and band-edge search (88 atoms, 6 k-points): 5.6 h on 60 vCPUs (Intel Xeon)."]}}